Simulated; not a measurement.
{"formula": "SrSiO3", "space_group": "P-1", "property": "point defect", "of": {"defect": "Er on Sr's site", "site": ["Sr", "2i", 0.0789, 0.4124, 0.3373]}, "method": {"name": "r²SCAN supercell at one k-point, searched from several starting structures in PBEsol, corrected for its size, and set against HSE06's band edges, with the 4f electrons of Er held in the core, as many as Er³⁺ has", "program": "VASP 6.6.1, with our DFT code for the band edges and the permittivity, and pydefect 0.10.1 for the correction", "known_error": "This sort of defect wasn't checked systematically, but donors' levels deeper than 0.1 eV were 0.4 eV from measured ones on average, and anion vacancies' 0.6 eV; any level at which the 4f shell of Er gains or loses an electron is missing, and so is any charge that needs one; formation energies were 0.5 eV off for Schottky and Frenkel pairs, nearly all in halides, and a like calculation of neutral oxygen vacancies was 0.8 eV off."}, "notes": ["The remaining notes are on the crystal's structure and ground state.", "A real form can lie above another if it is made at high pressure or temperature. DFT can also misrank two forms, as r²SCAN puts rutile above anatase, and hcp Co above bcc.", "The gap in r²SCAN is typically 20 to 30% too narrow, by our tests."], "caution": "Some of these results are doubtful; see the notes after them.", "values": {"host_band_gap_eV": 6.19, "stable_charges": [1, 0], "transition_levels": [{"charges": "+1/0", "above_valence_band_eV": 6.09, "below_conduction_band_eV": 0.1, "kind": "shallow donor"}], "formation_energy_with_fermi_level_at_valence_band_top_eV": {"+1": -4.19, "0": 1.9, "-1": 8.2}, "formation_energy_with_fermi_level_in_mid_gap_eV": -1.09, "growth_for_these_energies": {"favours_the_defect": "most", "chemical_potentials_from_elements_at_0_K_eV": {"Er": -3.18, "Sr": -2.28}, "in_equilibrium_with": ["elemental Si", "solid Er₂SiO₅ from the Materials Project", "solid Er₂Si₂O₇ from the Materials Project"]}}, "structure": {"cell": {"a": 6.944, "b": 6.957, "c": 9.705, "alpha": 69.54, "beta": 83.24, "gamma": 75.49}, "sites": [["Sr", "2i", 0.0789, 0.4124, 0.3373], ["Sr", "2i", 0.2402, 0.251, 0.9976], ["Sr", "2i", 0.4127, 0.7704, 0.349], ["Si", "2i", 0.0445, 0.0179, 0.7044], ["Si", "2i", 0.2691, 0.7698, 0.9786], ["Si", "2i", 0.3849, 0.6636, 0.7071], ["O", "2i", 0.0318, 0.7413, 0.3943], ["O", "2i", 0.1335, 0.6034, 0.0554], ["O", "2i", 0.1363, 0.1009, 0.2611], ["O", "2i", 0.1373, 0.9937, 0.862], ["O", "2i", 0.2342, 0.8939, 0.622], ["O", "2i", 0.2731, 0.4756, 0.7377], ["O", "2i", 0.3822, 0.8371, 0.0824], ["O", "2i", 0.4254, 0.3718, 0.4004], ["O", "2i", 0.4403, 0.6866, 0.8612]], "relaxed_in": "r²SCAN", "starting_structure": "a calculated one from the Materials Project"}, "ground_state": {"method": "r²SCAN", "program": "our DFT code", "energy_above_hull_meV_per_atom": 16, "magnetic_order": "none"}, "notes_on_the_results": {"notes": ["Charges from +1 to −1 were calculated, in a supercell of 90 atoms whose images lie 11.0 Å apart. There, at one mean-value k-point, away from Γ, VASP relaxed 13 defect structures with PBEsol, and then, with r²SCAN, the best at each charge that the defect held. A relaxation stops, often at its first step in the second functional, once it is predicted to gain under 4 meV more in the first or 8 meV in the second, and that gain is counted. One that runs out of steps may have up to 50 meV left. The size correction (after Kumagai and Oba) uses a static permittivity of 7.7 to 8.3 by axis. Of three sites it is on the one that is lowest at a charge of +1, by 0.42 and 0.94 eV in PBEsol. Its other charges were started only there, and on another site its levels may differ.", "Aligned by the mean electrostatic potential, HSE06's valence-band top lies 0.81 eV below r²SCAN's, and its conduction-band bottom 0.23 eV above r²SCAN's, whose gap is 5.15 eV with the supercell's settings. Unless it is said below, a deep level stays put while those edges move, so its depth changes by that edge's shift.", "The level (+1/0) is shallow: no deeper state of its electron was found by a search that began in PBEsol, and a hydrogen-like model with a calculated band mass of 0.48 free-electron masses binds it by roughly 0.1 eV. No negative state was found to be stable in the gap (though −1 misses by only 0.11 eV).", "At a charge of +1, it has 6 O at 2.25 to 2.33 Å, where Sr had 6 O at 2.45 to 2.62 Å.", "At a charge of −1 it or the atoms near it can rearrange, but the best such structure that was found misses being stable by 0.11 eV where it comes nearest: it has 6 O at 2.21 to 2.46 Å, where Sr had 6 O at 2.45 to 2.62 Å, and lies 0.3 Å off the site.", "The 4f electrons of Er are held in the core, so any band edge, level or trapping that they would bring is left out. At a charge of −1 the extra electrons spread widely from each of the search's usual starting structures that settled in PBEsol, whose conduction band lies too low. So four distorted starting structures were relaxed again at a k-point where that band lies 0.74 eV higher. The lowest structure that kept those electrons localised was relaxed in r²SCAN at the usual k-point, and kept them there too.", "O₂ is taken as no richer than at 1000 K and 1 bar, and all else is at 0 K. With the Fermi level less than 4.19 eV above the valence-band top its energy is below zero, so it would form until it had pushed the Fermi level back.", "Only the nearest neighbours are listed, so longer bonds may be left out. HSE06 often makes so wide a gap too narrow, by a few tenths of an eV or, in the widest, by over 2 eV, so levels may lie further from one edge or both than is given, and one just inside the true gap may be missed. The edges' error also passes into the formation energies of charged states, and of those with a shallow or localised carrier.", "The remaining notes are on the crystal's structure and ground state.", "The crystal lies 16 meV per atom above another structure of this formula, a measured one (COD 2006166) in space group C2/c."]}, "run_times": {"this_property": ["Our DFT code, r²SCAN single point (30 atoms, 24 k-points): 8 s on 16 vCPUs (AMD EPYC).", "Our DFT code, HSE06 single point with band energies (30 atoms, 18 k-points, bands at 3 k-points): 2.3 min on 16 vCPUs (AMD EPYC).", "Our DFT code, r²SCAN single point with band energies (30 atoms, 60 k-points, bands at 4 k-points): 12 s on 16 vCPUs (AMD EPYC).", "Our DFT code, r²SCAN DFPT Γ-point phonons, permittivity and Born charges with their ground state (30 atoms, 24 k-points, further k-points of its own for the field's response): 94 s on 16 vCPUs (AMD EPYC).", "pydefect, finite-size charge corrections, 16 runs: 2 to 3 s each on 4 vCPUs, summing to 38 s.", "Its runs, timed or not, include those on the perfect crystal, and any on an element, but not those behind its hull of competing phases."]}}